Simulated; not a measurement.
{"formula": "MgSbS2Br", "space_group": "C2/m", "property": "Bader charges", "method": {"name": "r²SCAN+rVV10, with Bader's analysis of the density", "program": "our DFT code", "known_error": "In our tests on over 100 crystals, our DFT code's and VASP's mean charges of an element differed by 0.01 e in the median, and by about 0.3 e at most, in perchlorates, where our DFT code's match a calculation with all the electrons."}, "notes": ["A Bader charge is not an oxidation state: in a salt it's usually smaller, and in an alloy it also counts how the atoms share the space.", "Our own script averages the atoms' charges, and gives any maximum of the density on a bond between two like atoms of a non-metal or metalloid to those atoms.", "The values leave out spin–orbit coupling.", "The remaining notes are on the crystal's structure and ground state.", "The gap in r²SCAN+rVV10 is typically 20 to 30% too narrow, by our tests."], "values": {"mean_charges_e": {"Mg": 1.7, "Sb": 1.32, "S": -1.11, "Br": -0.81}, "mean_basin_volumes_Å3": {"Mg": 5.8, "Sb": 21.8, "S": 27.3, "Br": 34.0}}, "structure": {"cell": {"a": 12.613, "b": 3.835, "c": 9.605, "beta": 91.29}, "sites": [["Mg", "2a", 0, 0, 0], ["Mg", "2c", 0, 0, 0.5], ["Sb", "4i", 0.2926, 0, 0.1909], ["S", "4i", 0.0736, 0, 0.7568], ["S", "4i", 0.3608, 0, 0.9508], ["Br", "4i", 0.3671, 0, 0.5674]], "relaxed_in": "r²SCAN+rVV10", "starting_structure": "a calculated one, made by putting other elements into a structure from the Materials Project or the Crystallography Open Database and relaxing it with the learned potential PET-OMat"}, "ground_state": {"method": "r²SCAN+rVV10", "program": "our DFT code", "energy_above_hull_meV_per_atom": 0, "magnetic_order": "none"}, "run_times": {"this_property": ["Our DFT code, r²SCAN+rVV10 single point with Bader charges (10 atoms, 160 k-points): 25 s on 4 vCPUs (Intel Xeon)."]}}